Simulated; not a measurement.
{"formula": "Na2Pb3US6", "space_group": "C2/m", "property": "refractive index and optical absorption", "method": {"name": "r²SCAN+rVV10 by independent particles, moved to HSE06's gap, without excitons, local fields, phonons or spin–orbit coupling", "program": "dft", "known_error": "We have no test on magnets, and in our tests on 54 other crystals with direct gaps over 1.2 eV, it missed the refractive index measured below the gap by 3% on average."}, "notes": ["Spin–orbit coupling, which is left out, splits a partly filled f shell, and may change the gap and this spectrum markedly.", "The onsets share the error of HSE06's gap. We have no test on such magnets, and in our tests on four magnetic dioxides of actinides HSE06 missed the measured gap by 0.3 eV on average.", "The remaining notes are on the crystal's structure and ground state.", "A partly filled 5f shell has several states in r²SCAN, and a calculation can end in one that is up to 0.1 eV per atom above the lowest, with another gap and another ranking of the magnetic orders.", "The ground state's moments on uranium are the spins alone, without the orbital moments that spin–orbit coupling brings. The real moments on uranium, and their order, may be quite different, or they may vanish.", "r²SCAN puts the filled 5f levels of uranium too high and the empty ones too low, so the real gap may be much wider than r²SCAN's.", "With spin–orbit coupling a gap in r²SCAN+rVV10 is usually too narrow, so it needn't be nearer the real one than the gap without.", "r²SCAN+rVV10 can choose the wrong magnetic order, or give one to a crystal that really has none."], "caution": "Some of these results are doubtful; see the notes after them.", "values": {"refractive_index_at_long_wavelengths": 2.53, "electronic_permittivity": 6.42, "refractive_index_at_589_nm": 2.67, "refractive_index_at_589_nm_by_polarisation": {"at 7° from a": 2.62, "along b": 2.63, "nearly perpendicular to the ab plane": 2.77}, "birefringence_at_long_wavelengths": 0.117, "birefringence_at_589_nm": 0.146, "abbe_number": null, "onset_of_direct_absorption_at_1_per_μm_eV": 2.61, "onset_above_band_gap_eV": 0.24, "onset_of_direct_absorption_at_10_per_μm_eV": 3.94, "direct_absorption_at_589_nm_per_μm": 0, "efficiency_of_an_ideal_solar_cell_0.5_μm_thick_by_direct_absorption_percent": 6.0}, "structure": {"cell": {"a": 7.101, "b": 12.215, "c": 7.199, "beta": 108.72}, "sites": [["Na", "4g", 0, 0.1663, 0], ["Pb", "2c", 0, 0, 0.5], ["Pb", "4h", 0, 0.3334, 0.5], ["U", "2b", 0, 0.5, 0], ["S", "4i", 0.2683, 0, 0.2475], ["S", "8j", 0.2326, 0.3447, 0.2284]], "relaxed_in": "r²SCAN+rVV10", "starting_structure": "a calculated one from the Alexandria database"}, "ground_state": {"method": "r²SCAN+rVV10", "program": "dft", "energy_above_hull_meV_per_atom": 12, "magnetic_order": "antiferromagnetic"}, "notes_on_the_results": {"notes": ["Every transition is moved up by 1.55 eV, which makes the least direct gap 2.58 eV, as in HSE06. The band gap in HSE06 is 2.37 eV, and without phonons nothing is absorbed between the two.", "The transition across r²SCAN+rVV10's least direct gap is forbidden or nearly so: its Kane energy 2|p|²/m is under 0.01 eV. The first transition at that point whose mean Kane energy is 1 eV or more lies 2.38 eV higher.", "Some polarisation reaches 1 per μm at 2.59 eV, but from 2.84 to 3.26 eV none does, and only at 3.32 eV do they all. The first polarisation lies along b and the last along a, 90° apart. In between, the strongest absorption falls back to 0.00 per μm, at 3.12 eV.", "Up to 10 eV, the mean ε₂, smoothed by 0.1 eV, has peaks of 0.41 at 2.7 eV and 17 at 6.1 eV.", "The mean index rises by 0.1537 from 656 to 486 nm, for an Abbe number of 10.9, which doesn't count, since the crystal absorbs at or near those wavelengths.", "The mean indices, the absorption, its onsets and the efficiency are from n and k averaged over the three principal polarisations, whose permittivities are the eigenvalues of the complex tensor. The electronic permittivity is the mean of those eigenvalues in the static limit, and so needn't be the mean index squared.", "Sunlight (AM1.5G) offers 7.9 mA/cm² above the band gap of 2.37 eV, of which a film 500 nm thick on a mirror, with no reflection at its front, absorbs 3.2 by direct transitions. With only the radiative loss of a perfect absorber with that gap, a film's efficiency would be 6.0%. That is as uncertain as the absorption near the edge.", "The shift exceeds the gap that it corrects, so the strength of the absorption near the edge is uncertain. Where that absorption is strong, the index is uncertain too, even at long wavelengths. A first run for the transitions at the least direct gap, which isn't listed, settled in another electronic state. It was repeated from the ground state's saved density, and its time includes finding that density again. That density is from an SCF without the optical output, with a smearing of 0.05 eV, starting moments of up to 1.93 μB (the ground state's reach 1.93) and the setting mixing: {negative_modes: turned}. The listed iterations are the optical run's alone. In a magnet one shift for all transitions is crude, and those within an ion's own shell, which colour many such crystals, are missing. With Pb and uranium, spin–orbit coupling could lower the edge by anything from almost nothing to about 1.2 eV, and no value from this spectrum is corrected for that. If p, d or f levels of Pb and uranium form a band edge, spin–orbit coupling mixes them, which can brighten a weak or forbidden transition, though not one that parity forbids, and can shrink the spread between polarisations. r²SCAN+rVV10 misplaces the f levels of uranium, so the transitions from or to them are unreliable.", "A weaker band lies below the main absorption, and the onset at 1 per μm may be either's.", "The remaining notes are on the crystal's structure and ground state.", "The spins lie 7.1 Å or more apart and hardly couple, so they would be paramagnetic at all but the lowest temperatures."]}, "run_times": {"this_property": ["HSE06 single point with band energies (24 atoms, 12 k-points, bands at 5 k-points, spin-polarised): 30 min on 16 vCPUs (Intel Xeon).", "HSE06 single point with band energies (24 atoms, 12 k-points, bands at 5 k-points, spin-polarised): 38 min on 32 vCPUs (Intel Xeon).", "PBEsol+U single point, 2 runs (24 atoms, 4 k-points, spin-polarised): 19 to 40 s each on 4 vCPUs (Intel Xeon).", "PBEsol+U search for the lowest filling of the orbitals (24 atoms, 4 k-points, spin-polarised, light settings): 8.3 min on 4 vCPUs (Intel Xeon).", "r²SCAN+rVV10 single point with independent-particle optics, 2 runs (24 atoms, 80 k-points, spin-polarised): 3.5 min (1 k-point for the optics, 60 empty bands) and 1.9 h (132 empty bands, k·p interpolation between the k-points) on 16 vCPUs (Intel Xeon).", "Together these used 60 vCPU-hours."]}}